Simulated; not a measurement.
{"formula": "Rb3CrF7", "space_group": "P4/mbm", "property": "Raman spectrum", "method": {"name": "harmonic modes at Γ, from force constants by displacements in r²SCAN+U", "program": "The DFT code, with our own scripts for the modes and their symmetries", "known_error": "In our tests on 11 magnets with a gap, ten of them with a U, half of 62 measured Raman lines were met within 1.2%, and nine in ten within 3.8%."}, "notes": ["Only a few kinds of bond are examined in naming a mode's motion, so it may also stretch others.", "Scattering by magnons is left out.", "The remaining notes are on the crystal's structure and ground state.", "In our tests on five chlorides and bromides, the gap in r²SCAN with a U was up to 1.5 eV too narrow. We have tested no fluoride, whose gap may be several eV too narrow.", "r²SCAN+U can choose the wrong magnetic order, or give one to a crystal that really has none."], "caution": "Some of these results are doubtful; see the notes after them.", "values": {"lines_allowed_by_symmetry": 16, "strongest_line_cm-1": null, "strongest_line_percent_of_area": null, "strongest_line_efficiency_1e-9_per_cm_per_sr": null, "total_efficiency_1e-9_per_cm_per_sr": null, "lines": [{"frequency_cm-1": 44, "symmetry": "B1g", "kinetic_energy_and_motion": "Rb 75%, F 25%"}, {"frequency_cm-1": 71, "symmetry": "B1g", "kinetic_energy_and_motion": "F 75%, Rb 25%; turns CrF₆ groups"}, {"frequency_cm-1": 75, "symmetry": "Eg", "kinetic_energy_and_motion": "F 91%; turns CrF₆ groups"}, {"frequency_cm-1": 90, "symmetry": "Eg", "kinetic_energy_and_motion": "Rb 54%, F 46%"}, {"frequency_cm-1": 93, "symmetry": "A1g", "kinetic_energy_and_motion": "Rb 100%"}, {"frequency_cm-1": 106, "symmetry": "Eg", "kinetic_energy_and_motion": "F 63%, Rb 37%; turns CrF₆ groups"}, {"frequency_cm-1": 119, "symmetry": "B2g", "kinetic_energy_and_motion": "Rb 100%"}, {"frequency_cm-1": 269, "symmetry": "B1g", "kinetic_energy_and_motion": "F 100%; bends CrF₆ groups"}, {"frequency_cm-1": 277, "symmetry": "Eg", "kinetic_energy_and_motion": "F 100%; bends CrF₆ groups"}, {"frequency_cm-1": 316, "symmetry": "B2g", "kinetic_energy_and_motion": "F 100%; bends CrF₆ groups"}, {"frequency_cm-1": 317, "symmetry": "A1g", "kinetic_energy_and_motion": "F 100%; bends CrF₆ groups"}, {"frequency_cm-1": 498, "symmetry": "A1g", "kinetic_energy_and_motion": "F 100%; stretches Cr–F antisymmetrically"}, {"frequency_cm-1": 502, "symmetry": "Eg", "kinetic_energy_and_motion": "F 100%; stretches Cr–F antisymmetrically"}, {"frequency_cm-1": 512, "symmetry": "B2g", "kinetic_energy_and_motion": "F 100%; stretches Cr–F antisymmetrically"}, {"frequency_cm-1": 614, "symmetry": "B2g", "kinetic_energy_and_motion": "F 100%; stretches Cr–F symmetrically"}, {"frequency_cm-1": 615, "symmetry": "A1g", "kinetic_energy_and_motion": "F 100%; stretches Cr–F symmetrically"}], "optical_modes_by_where_symmetry_allows_them": {"Raman": "4A1g + 3B1g + 4B2g + 5Eg", "infrared": "6A2u + 12Eu", "neither Raman nor infrared": "3A1u + 3A2g + 5B1u + B2u"}}, "structure": {"cell": {"a": 8.054, "c": 5.835}, "sites": [["Rb", "2a", 0, 0, 0], ["Rb", "4h", 0.1909, 0.6909, 0.5], ["Cr", "2d", 0, 0.5, 0], ["F", "2b", 0, 0, 0.5], ["F", "4g", 0.1632, 0.6632, 0], ["F", "8k", 0.3891, 0.8891, 0.2222]], "relaxed_in": "r²SCAN+U (U = 1 eV on Cr)", "starting_structure": "a measured one from the Crystallography Open Database"}, "ground_state": {"method": "r²SCAN+U", "program": "dft", "energy_above_hull_meV_per_atom": 2, "magnetic_order": "antiferromagnetic", "kind_of_order_is_decided_in_this_method": false}, "notes_on_the_results": {"notes": ["The lines' areas aren't calculated. The DFT code gives a magnet's only in a GGA, and in PBEsol without a U this one has no gap, or almost none.", "Its harmonic spectrum, by frozen waves, has a mode of 21i cm⁻¹ at M, so the crystal may distort at 0 K, and all of this is for the undistorted structure.", "The remaining notes are on the crystal's structure and ground state.", "The magnetic order is undecided, since the lowest states are too close to rank with confidence."]}, "run_times": {"this_property": ["r²SCAN+U finite-difference Γ-point phonons with their ground state, 2 runs (22 atoms, spin-polarised): 10 min (72 k-points) and 23 min (216 k-points) on 16 vCPUs (AMD EPYC).", "PBEsol single point (22 atoms, 24 k-points, spin-polarised): 26 s on 4 vCPUs (Intel Xeon).", "Together these used 8.8 vCPU-hours."]}}